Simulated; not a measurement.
{"title": "Zn(C₂H₅)₂(g) → ZnC₂H₅* + C₂H₅*, at two bonded surface atoms (bare In and bare As) on InAs(110)", "sort": "dissociative adsorption", "process": "epitaxy on InAs from the vapour, or its doping, pretreatment or contamination", "equation": "Zn(C₂H₅)₂(g) → ZnC₂H₅* + C₂H₅*", "surface": "InAs(110): unreconstructed, and the face of cleavage rather than the usual one of growth. It is clean. The site is two bonded surface atoms (In and As), which are bare. In the equation, * marks a group on the surface.", "molecules": ["diethylzinc"], "series": [{"series": "dissociative adsorption, as the reaction changes (crystal: InAs; face: (110); cover of the other sites: none; at two bonded surface atoms (bare In and bare As))", "what_changes": "the reaction", "here": "Zn(C₂H₅)₂(g) → ZnC₂H₅* + C₂H₅*"}, {"series": "dissociative adsorption, as the crystal changes (reaction: Zn(C₂H₅)₂(g) → ZnC₂H₅* + C₂H₅*; face: (110); cover of the other sites: none; site: two bonded surface atoms)", "what_changes": "the crystal", "here": "InAs, at two bonded surface atoms (bare In and bare As)"}, {"series": "dissociative adsorption, as the face changes (reaction: Zn(C₂H₅)₂(g) → ZnC₂H₅* + C₂H₅*; crystal: InAs; cover of the other sites: none)", "what_changes": "the face", "here": "(110), at two bonded surface atoms (bare In and bare As)"}], "method": {"slab": "The slab has 5 atomic layers, and was built at the bulk's r²SCAN+rVV10 lattice constants. Its lowest layer is held, as is the underside's ending of H. The top's reconstruction and cover were chosen, and weren't tested against others. For this record DFT relaxed all but the 24 held atoms of the slab's 72 (In₃₀As₃₀H₁₂), in a periodic cell of 12.90 by 12.17 Å at 90° (1.57 nm²) that is 27.5 Å high.", "dft": "Plane-wave PAW DFT in our DFT code, with a cutoff of 510 eV (around which the plane waves fade out), a 2×2 mesh of k-points shifted from Γ by 0.5 and 0.5 of a step, Gaussian smearing of 0.02 eV and a dipole correction. Each gas is one molecule in a box, at the same cutoff. Structures were converged on r²SCAN+rVV10's own forces, to 0.03 eV/Å unless a doubt says otherwise, by our optimiser, in which a learned potential only chooses the next point. Each energy is then a single point with a search for lower electronic states, magnetic ones included. The values in HSE06-D3(BJ), rev-vdW-DF2, RPBE and ωB97M-V are such single points on r²SCAN+rVV10's structures, and not those methods' own minima or saddles. RPBE has no dispersion term, so can put a state that dispersion binds, as it does a large adsorbed molecule, far too high.", "search": "Paths were searched with the potential PET-MAD (PET-MAD-S 1.6, learned from r²SCAN without spin), with D3(BJ) added. From 2 choices of reacting atoms it relaxed 112 poses with the bonds half made, tried to climb from 21 of them to saddles, and drove the bonds from 10 other starts, and found 21 paths, repeats included. The choices were of these sorts: ZnC₂H₅ goes to the In atom and C₂H₅ to the As atom; ZnC₂H₅ goes to the As atom and C₂H₅ to the In atom. 4 of the lowest paths were then tried in DFT. The record gives one that runs downhill from the gas if there is one, and otherwise the lowest, preferring those without side reactions. Each saddle has a negative curvature in DFT, and was followed down on both sides. A lower path, or another reaction altogether, may exist. Any barrier between the gas and the path's start wasn't searched for in DFT.", "zero_point_terms": "They are harmonic, from the vibrations of 17 atoms at and around the reacting bonds, with all the others held. Each is for r²SCAN+rVV10's own states, and needn't suit a method whose value is between others. None is given for a value whose free molecule isn't wholly among those atoms.", "warnings": "The optimiser's points go through the program's interface for dynamics, which can warn of a trajectory's energy whenever the search jumps to an unrelated structure. A real change of electronic state at a given structure shows against its single point, and is then listed as a doubt."}, "known_errors": ["This sort of step missed our check against measurements. Against 3 measured activation energies of hydrides' and HCl's sticking on Si(001) and Ge(001), with zero-point terms added and the lowest of our mechanisms for each, r²SCAN+rVV10 was off by 0.33 eV on average (98% of their mean size), and too low in each. On the same structures the error was 0.26 eV (77%) in HSE06-D3(BJ), 0.21 eV (62%) in rev-vdW-DF2, 0.19 eV (57%) in RPBE. An apparent activation energy of sticking is only a rough measure of the saddle's energy from the gas.", "In 94 random steps of this kind, a second search with two to four times the tries found a path more than 0.1 eV lower, or one with no barrier, in 6, where barriers averaged 1.0 eV. Six slower ones hadn't ended, and neither search can find a mechanism that wasn't among its routes.", "On our structures, mostly of non-metals, VASP's single points repeated 133 of r²SCAN+rVV10's barriers to 0.008 eV on average (1% of their mean size), and 159 reaction energies to 0.012 eV (1%). A finer k-mesh moved such values by under 0.01 eV on average (under 1%), and by 0.17 eV at most.", "Energies are electronic ones, extrapolated to no smearing, with no zero-point, thermal or entropy terms and no spin–orbit coupling. They hold for this slab and coverage, and the slab's size wasn't varied for this case."], "reacting_bonds": {"site_and_mechanism": "ZnC₂H₅ goes to the As atom and C₂H₅ to the In atom", "bonds_to_form": ["Zn73–As4", "C74–In8"], "bonds_to_break": ["Zn73–C74"]}, "outcome": "One saddle was found on the path.", "values": [{"quantity": "barrier", "definition": "The energy of the saddle less that of the adsorbed complex. The path itself starts 0.13 eV above the latter, and no barrier between those two was calculated.", "eV": {"r²SCAN+rVV10": 0.36, "HSE06-D3(BJ)": 0.35, "rev-vdW-DF2": 0.4, "RPBE": 0.27, "ωB97M-V": 0.39}, "agreement": "The slab's 4 methods with dispersion span 0.05 eV, or 14% of r²SCAN+rVV10's value.", "zero_point_term_to_add_eV": {"r²SCAN+rVV10": 0.0}}, {"quantity": "saddle's energy from the gas", "definition": "The energy of the saddle less that of the reactants apart. It's negative where the saddle lies below the gas's level.", "eV": {"r²SCAN+rVV10": -0.65, "HSE06-D3(BJ)": -0.77, "rev-vdW-DF2": -0.28, "RPBE": 0.69, "ωB97M-V": -0.63}, "agreement": "The slab's 4 methods with dispersion agree on the sign, and span 0.49 eV, or 75% of r²SCAN+rVV10's value. RPBE, without dispersion, has the opposite sign to r²SCAN+rVV10."}, {"quantity": "reverse barrier", "definition": "The energy of the saddle less that of the path's end.", "eV": {"r²SCAN+rVV10": 0.57, "HSE06-D3(BJ)": 0.67, "rev-vdW-DF2": 0.69, "RPBE": 0.78, "ωB97M-V": 0.65}, "agreement": "The slab's 4 methods with dispersion span 0.12 eV, or 21% of r²SCAN+rVV10's value.", "zero_point_term_to_add_eV": {"r²SCAN+rVV10": -0.03}}, {"quantity": "largest rise", "definition": "Each method's own largest rise from one state to a later one, between the reactants and the products, among the states that it calculated. In r²SCAN+rVV10 it's from the adsorbed complex to the saddle.", "eV": {"r²SCAN+rVV10": 0.36, "HSE06-D3(BJ)": 0.35, "rev-vdW-DF2": 0.4, "RPBE": 0.69, "ωB97M-V": 0.39}, "agreement": "The slab's 4 methods with dispersion span 0.05 eV, or 14% of r²SCAN+rVV10's value.", "zero_point_term_to_add_eV": {"r²SCAN+rVV10": 0.0}}, {"quantity": "adsorption energy", "definition": "The energy of the adsorbed complex less that of the reactants apart. It's negative where the gas binds, before it reacts. Only places near the reacting sites were searched.", "eV": {"r²SCAN+rVV10": -1.01, "HSE06-D3(BJ)": -1.13, "rev-vdW-DF2": -0.68, "RPBE": 0.42, "ωB97M-V": -1.02}, "agreement": "The slab's 4 methods with dispersion agree on the sign, and span 0.45 eV, or 45% of r²SCAN+rVV10's value. RPBE, without dispersion, has the opposite sign to r²SCAN+rVV10."}, {"quantity": "reaction energy", "definition": "The energy of the path's end less that of the reactants apart. It's negative where the step releases energy. The product is the minimum in which this path ends, and may not be the lowest.", "eV": {"r²SCAN+rVV10": -1.22, "HSE06-D3(BJ)": -1.44, "rev-vdW-DF2": -0.97, "RPBE": -0.08, "ωB97M-V": -1.29}, "agreement": "The slab's 4 methods with dispersion agree on the sign, and span 0.47 eV, or 39% of r²SCAN+rVV10's value. RPBE, without dispersion, has the same sign as r²SCAN+rVV10."}, {"quantity": "reaction energy to the lowest product found", "definition": "The same equation's energy, to the lowest product of a separate search over sites and conformers, which a learned potential proposed and DFT relaxed. No path to that product was calculated. This case's series take this value. Its route or site, before it relaxed: ZnC₂H₅ goes to the As atom and C₂H₅ to the In atom. In it As4 is bonded to Zn73, In7, In16 and In8; In8 is bonded to C74, As5, As20 and As4; Zn73 is bonded to C81 and As4; C74 is bonded to H79, H80, C75 and In8.", "eV": {"r²SCAN+rVV10": -1.33, "HSE06-D3(BJ)": -1.53, "rev-vdW-DF2": -1.04, "RPBE": -0.13, "ωB97M-V": -1.4}, "agreement": "The slab's 4 methods with dispersion agree on the sign, and span 0.49 eV, or 37% of r²SCAN+rVV10's value. RPBE, without dispersion, has the same sign as r²SCAN+rVV10."}], "rate_constants": {"about": "log₁₀ of rates in s⁻¹ over one saddle at one site, by harmonic transition-state theory. Each takes its method's energies, and r²SCAN+rVV10's quantum vibrations of the atoms that the zero-point terms cover, with those under 50 cm⁻¹ raised to that. The spread is that of the methods with dispersion. It isn't the whole error, since tunnelling, other paths, anharmonic motion and the other atoms' entropy are left out. None is given where a barrier is too low for the theory, or from a molecule that the method binds by under 3kT. They haven't been checked against measurements, and aren't rates of growth or etching.", "tables": [{"of": "From the adsorbed complex over the saddle. The molecule can desorb instead, so this doesn't rank gases by how readily they react.", "rates": [{"celsius": 400, "log10_per_second": {"r²SCAN+rVV10": 9.5, "HSE06-D3(BJ)": 9.5, "rev-vdW-DF2": 9.1, "RPBE": null, "ωB97M-V": 9.2}, "spread_in_decades": 0.4}, {"celsius": 550, "log10_per_second": {"r²SCAN+rVV10": 10.0, "HSE06-D3(BJ)": 10.0, "rev-vdW-DF2": 9.7, "RPBE": null, "ωB97M-V": 9.8}, "spread_in_decades": 0.3}, {"celsius": 700, "log10_per_second": {"r²SCAN+rVV10": 10.3, "HSE06-D3(BJ)": 10.3, "rev-vdW-DF2": 10.1, "RPBE": null, "ωB97M-V": 10.1}, "spread_in_decades": 0.2}]}, {"of": "Backwards from the path's end over the saddle.", "rates": [{"celsius": 400, "log10_per_second": {"r²SCAN+rVV10": 8.3, "HSE06-D3(BJ)": 7.6, "rev-vdW-DF2": 7.4, "RPBE": 6.8, "ωB97M-V": 7.7}, "spread_in_decades": 0.9}, {"celsius": 550, "log10_per_second": {"r²SCAN+rVV10": 9.1, "HSE06-D3(BJ)": 8.5, "rev-vdW-DF2": 8.3, "RPBE": 7.8, "ωB97M-V": 8.6}, "spread_in_decades": 0.8}, {"celsius": 700, "log10_per_second": {"r²SCAN+rVV10": 9.6, "HSE06-D3(BJ)": 9.1, "rev-vdW-DF2": 9.0, "RPBE": 8.5, "ωB97M-V": 9.2}, "spread_in_decades": 0.6}]}]}, "states": {"about": "All of these are r²SCAN+rVV10's, unless a key names another method. An atom's number is its place in the cell, and a bonded neighbour is any atom within about 1.3 times the sum of the covalent radii, which at a saddle can be a mere contact. Energies count from the surface before the step, with any arriving gas far away. An imaginary wavenumber is from DFT's curvature along a direction that the optimiser's model gave, so its size is a lower limit. A slab's gap and edges are those of the whole thin slab at its k-points, surface states and underside included, so they aren't the material's own. Those points omit Γ, so they can overstate even the slab's gap, and serve only to compare states. Where a molecule has no bound empty level, its LUMO is a state of its box. The dipole is the whole cell's, and is positive where its positive end is on top.", "in_order": [{"state": "the surface before the step", "is": "a minimum", "bonded_neighbours_Å": {"As4": "In7 2.61, In8 2.61, In16 2.65", "In8": "As20 2.60, As5 2.61, As4 2.61"}, "bader_charges_e": {"As4": -0.68, "In8": 0.74}, "gap_eV": {"r²SCAN+rVV10": 1.79, "HSE06-D3(BJ)": 2.13}, "band_edges_from_the_vacuum_eV": {"r²SCAN+rVV10": {"highest_filled": -5.36, "lowest_empty": -3.57}, "HSE06-D3(BJ)": {"highest_filled": -5.51, "lowest_empty": -3.38}}, "dipole_e_Å": 0.12}, {"state": "the arriving gas", "is": "a molecule of ZnC₄H₁₀", "lengths_Å": {"Zn73–C74": 1.93}, "bonded_neighbours_Å": {"Zn73": "C81 1.93, C74 1.93", "C74": "H80 1.10, H79 1.10, C75 1.53, Zn73 1.93"}, "bader_charges_e": {"Zn73": 0.78, "C74": -0.31}, "homo_lumo_gap_eV": {"r²SCAN+rVV10": 5.11, "HSE06-D3(BJ)": 5.47}}, {"state": "the adsorbed complex", "is": "a minimum off the path, the lowest that was found with the gas whole, which may lie at another site", "energy_eV": -1.01, "lengths_Å": {"Zn73–C74": 1.96, "Zn73–As10": 2.89, "Zn73–In7": 3.2}, "bonded_neighbours_Å": {"In7": "As19 2.61, As4 2.62, As6 2.64, Zn73 3.20", "As10": "In1 2.62, In2 2.63, In22 2.67, Zn73 2.89", "Zn73": "C74 1.96, C81 1.99, As10 2.89, In7 3.20", "C74": "H79 1.10, H80 1.10, C75 1.54, Zn73 1.96"}, "bader_charges_e": {"In7": 0.81, "As10": -0.76, "Zn73": 0.77, "C74": -0.33, "sum over the atoms from the gas": -0.07}, "gap_eV": {"r²SCAN+rVV10": 1.83, "HSE06-D3(BJ)": 2.18}, "dipole_e_Å": 0.32, "other_bonds_since_the_reactants": "In7–Zn73 and As10–Zn73 formed"}, {"state": "the path's start", "is": "a minimum", "energy_eV": -0.88, "lengths_Å": {"Zn73–As4": 3.04, "C74–In8": 2.83, "Zn73–C74": 2.0}, "other_bonds_since_the_reactants": "In8–Zn73 formed"}, {"state": "the saddle", "is": "a saddle", "energy_eV": -0.65, "lengths_Å": {"Zn73–As4": 2.47, "C74–In8": 2.36, "Zn73–C74": 2.35}, "angles_deg": {"C74–Zn73–As4": 98, "Zn73–C74–In8": 71}, "imaginary_wavenumber_per_cm": 78, "bonded_neighbours_Å": {"As4": "Zn73 2.47, In7 2.60, In16 2.60, In8 2.71", "In8": "C74 2.36, As20 2.59, As5 2.66, As4 2.71, Zn73 2.72", "Zn73": "C81 1.95, C74 2.35, As4 2.47, In8 2.72", "C74": "H79 1.10, H80 1.10, C75 1.53, Zn73 2.35, In8 2.36"}, "bader_charges_e": {"As4": -0.89, "In8": 0.85, "Zn73": 0.78, "C74": -0.41, "sum over the atoms from the gas": 0.02}, "gap_eV": {"r²SCAN+rVV10": 1.78, "HSE06-D3(BJ)": 2.13}, "dipole_e_Å": 0.35}, {"state": "the path's end", "is": "a minimum", "energy_eV": -1.22, "lengths_Å": {"Zn73–As4": 2.32, "C74–In8": 2.2, "Zn73–C74": 4.47}, "bonded_neighbours_Å": {"As4": "Zn73 2.32, In7 2.62, In16 2.64, In8 2.75", "In8": "C74 2.20, As20 2.64, As5 2.65, As4 2.75", "Zn73": "C81 1.93, As4 2.32", "C74": "H80 1.09, H79 1.09, C75 1.52, In8 2.20"}, "bader_charges_e": {"As4": -0.85, "In8": 0.93, "Zn73": 0.65, "C74": -0.3, "sum over the atoms from the gas": -0.05}, "gap_eV": {"r²SCAN+rVV10": 1.81, "HSE06-D3(BJ)": 2.17}, "dipole_e_Å": 0.37}]}, "structures": {"about": "Positions in Å of the reacting groups and the atoms that hold them, with the vacuum along +z. The slab is periodic in its plane, so two bonded atoms may be printed a cell apart. The minima and saddles are r²SCAN+rVV10's.", "the path's start": "As4 2.13 4.25 16.21; As5 6.46 4.26 16.22; In7 -0.02 5.55 15.55; In8 4.30 5.63 15.62; In16 2.15 2.94 13.93; As20 4.30 7.54 13.86; Zn73 4.30 4.61 18.31; C74 4.25 6.61 18.27; C75 2.91 7.13 18.77; H76 2.93 8.21 18.95; H77 2.11 6.94 18.05; H78 2.61 6.65 19.71; H79 5.05 6.81 19.00; H80 4.58 7.23 17.41; C81 4.31 2.81 19.05; C82 4.27 1.66 18.04; H83 4.29 0.68 18.54; H84 3.36 1.71 17.43; H85 5.13 1.71 17.36; H86 5.21 2.72 19.67; H87 3.46 2.73 19.73", "the saddle": "As4 2.13 4.33 16.01; As5 6.41 4.27 16.25; In7 -0.10 5.59 15.57; In8 4.34 5.88 15.82; In16 2.18 2.86 13.86; As20 4.31 7.56 13.85; Zn73 3.61 4.39 17.99; C74 4.03 6.70 18.01; C75 2.62 7.02 18.51; H76 2.62 7.82 19.26; H77 1.97 7.34 17.70; H78 2.13 6.15 18.99; H79 4.70 6.36 18.81; H80 4.51 7.63 17.67; C81 4.19 3.02 19.25; C82 4.22 1.66 18.55; H83 4.55 0.86 19.22; H84 3.23 1.38 18.18; H85 4.91 1.67 17.70; H86 5.18 3.29 19.62; H87 3.51 3.00 20.10", "the path's end": "As4 2.21 4.58 15.87; As5 6.40 4.24 16.32; In7 -0.19 5.59 15.56; In8 4.50 6.08 16.12; In16 2.18 2.92 13.82; As20 4.33 7.48 13.88; Zn73 2.61 3.11 17.61; C74 4.20 7.28 17.93; C75 2.86 7.03 18.62; H76 2.76 7.65 19.52; H77 2.02 7.28 17.97; H78 2.74 5.99 18.93; H79 5.04 7.05 18.59; H80 4.30 8.32 17.63; C81 3.30 2.04 19.07; C82 4.30 0.97 18.64; H83 4.80 0.50 19.49; H84 3.79 0.15 18.10; H85 5.09 1.37 18.00; H86 3.77 2.75 19.75; H87 2.47 1.59 19.62"}, "run_times": ["relaxations with the learned potential PET-MAD and D3(BJ) (72 atoms): 22 s on 8 vCPUs (AMD EPYC).", "search for the step's paths with the learned potential PET-MAD and D3(BJ) (87 atoms): 1,661 s on 16 vCPUs (Intel Xeon).", "r²SCAN+rVV10 relaxation in our DFT code, with the learned potential PET-MAD choosing the steps, 7 runs (72 to 87 atoms): 62 to 342 s each on 16 vCPUs (AMD EPYC, Intel Xeon).", "r²SCAN+rVV10 single point in our DFT code, with a search for lower electronic states, 10 runs (72 to 87 atoms): 103 to 355 s each on 16 vCPUs (AMD EPYC, AMD EPYC 9755, Intel Xeon, Intel Xeon 6975P-C, Intel Xeon Platinum 8488C).", "r²SCAN+rVV10 relaxation of a molecule in our DFT code, with the learned potential PET-MAD choosing the steps (15 atoms): 31 s on 8 vCPUs (AMD EPYC).", "r²SCAN+rVV10 single point of a molecule in our DFT code, with a search for lower electronic states (15 atoms): 25 s on 8 vCPUs (AMD EPYC).", "r²SCAN+rVV10 search for saddles and their ends in our DFT code, with the learned potential PET-MAD choosing the steps (87 atoms): 3,015 s on 16 vCPUs (Intel Xeon).", "search for the lowest product with the learned potential PET-MAD and D3(BJ) (87 atoms): 249 s on 16 vCPUs (Intel Xeon).", "rev-vdW-DF2 single point in our DFT code, with a search for lower electronic states, 2 runs (72 to 87 atoms): 68 to 199 s each on 16 vCPUs (AMD EPYC, AMD EPYC 9755).", "RPBE single point in our DFT code, with a search for lower electronic states, 2 runs (72 to 87 atoms): 62 to 134 s each on 16 vCPUs (AMD EPYC, Intel Xeon 6975P-C).", "HSE06-D3(BJ) single point in our DFT code, with a search for lower electronic states (87 atoms): 30 s on one H100.", "ωB97M-V single point in our DFT code, with a search for lower electronic states (87 atoms): 85 s on one H100.", "rev-vdW-DF2 single point of a molecule in our DFT code, with a search for lower electronic states (15 atoms): 20 s on 8 vCPUs (AMD EPYC).", "RPBE single point of a molecule in our DFT code, with a search for lower electronic states (15 atoms): 10 s on 8 vCPUs (AMD EPYC).", "HSE06-D3(BJ) single point of a molecule in our DFT code, with a search for lower electronic states (15 atoms): 30 s on 8 vCPUs (AMD EPYC).", "ωB97M-V single point of a molecule in our DFT code, with a search for lower electronic states (15 atoms): 63 s on 8 vCPUs (AMD EPYC).", "HSE06-D3(BJ) single point in our DFT code, with a search for lower electronic states (72 atoms): 30 s on one H200.", "ωB97M-V single point in our DFT code, with a search for lower electronic states (72 atoms): 80 s on one H200.", "rev-vdW-DF2 single points on 3 structures in our DFT code, with a search for lower electronic states (87 atoms): 458 s on 16 vCPUs (Intel Xeon 6975P-C).", "RPBE single points on 3 structures in our DFT code, with a search for lower electronic states (87 atoms): 473 s on 16 vCPUs (AMD EPYC 9755).", "HSE06-D3(BJ) single points on 3 structures in our DFT code, with a search for lower electronic states (87 atoms): 116 s on one H100.", "ωB97M-V single points on 3 structures in our DFT code, with a search for lower electronic states (87 atoms): 254 s on one H100.", "r²SCAN+rVV10 force constants by finite differences in our DFT code, 4 runs (72 to 87 atoms): 476 to 6,034 s each on 16 vCPUs (AMD EPYC, Intel Xeon, Intel Xeon Platinum 8259CL).", "r²SCAN+rVV10 force constants by finite differences in our DFT code (15 atoms): 206 s on 8 vCPUs (AMD EPYC)."]}